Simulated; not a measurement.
{"formula": "Mg2Si", "space_group": "Fm-3m", "property": "point defect", "of": {"defect": "Li on Mg's site"}, "method": {"name": "HSE06 supercell at one k-point, with the atoms relaxed from where r²SCAN left them after a search in PBEsol, and corrected for its size, with r²SCAN's changes of energy in a larger supercell of 108 atoms", "program": "VASP 6.6.1, with our DFT code for the band gap and the permittivities, and pydefect 0.10.1 for the correction", "known_error": "Only two deep acceptors' levels were checked, which were 0.06 and 0.13 eV deeper than measured; those tests had no larger supercell and no relaxation in the hybrid."}, "notes": ["Charges from +1 to −1 were calculated, in a supercell of 48 atoms whose images lie 11.0 Å apart. There, at one mean-value k-point, away from Γ, VASP relaxed six defect structures with PBEsol, and then, with r²SCAN, the best at each charge that the defect held. A relaxation stops, often at its first step in the second functional, once it is predicted to gain under 4 meV more in the first or 8 meV in the second, and that gain is counted. One that runs out of steps may have up to 50 meV left. The size correction (after Kumagai and Oba) uses a static permittivity of 19.7.", "Only the nearest neighbours are listed, so longer bonds may be left out.", "A shallow level's depth isn't the hybrid's own, since the model takes its mass and permittivity from the study in r²SCAN."], "caution": "Some of these results are doubtful; see the notes after them.", "values": {"host_band_gap_eV": 0.56, "stable_charges": [0, -1], "transition_levels": [{"charges": "0/-1", "above_valence_band_eV": 0.03, "below_conduction_band_eV": 0.54, "kind": "shallow acceptor"}]}, "structure": {"cell": {"a": 6.338}, "sites": [["Mg", "8c", 0.25, 0.25, 0.25], ["Si", "4a", 0, 0, 0]], "relaxed_in": "r²SCAN", "starting_structure": "a measured one from the Crystallography Open Database"}, "ground_state": {"method": "r²SCAN", "program": "our DFT code", "energy_above_hull_meV_per_atom": 0, "magnetic_order": "none"}, "notes_on_the_results": {"notes": ["VASP then relaxed the perfect cell and two of the defect's structures in HSE06, on the same lattice. The perfect cell's atoms hardly moved. The valence-band top is the perfect cell's highest level, moved by r²SCAN's step from its k-point to the true top, and the gap of 0.6 eV is HSE06's by our DFT code.", "With r²SCAN, VASP also relaxed the states that are stable or nearly so in a larger supercell, of 108 atoms whose images lie 14.2 Å apart, and corrected them likewise. That changed their energies by −0.04 eV at −1. HSE06 wasn't run in that cell, and its energies at those charges are given the same changes.", "As the Fermi level rises through the gap, the defect's charge goes from 0 to −1. (0/−1) is shallow: no deeper state of its hole was found, and a hydrogen-like model with a calculated band mass of 0.71 free-electron masses binds it by roughly 0.025 eV. No positive state was found to be stable in the gap.", "Counting from the valence-band top, the study from r²SCAN's energies, in the same gap, has (0/−1) shallow, about 0.025 eV from the valence-band top by a hydrogen-like model.", "At a charge of −1, it has 4 Si at 2.77 Å and 6 Mg at 3.11 Å, where Mg had 4 Si at 2.74 Å and 6 Mg at 3.17 Å.", "In HSE06 some of the charge is in a band at a charge of 0, so that state is left out.", "The defect's own relaxation in HSE06 gained 0.00 eV at −1.", "These further numbers aren't settled. A state at a charge of 0 isn't counted, since some of the charge is in a band. If it is counted, then by HSE06's own states, at 0 and −1, (0/−1) lies 0.21 eV inside the valence band. The energy of so spread a hole depends on the cell. At its one k-point, the perfect crystal's highest filled level lies 0.47 eV below the valence-band top, and the hole gains up to 0.13 eV by exchange with itself.", "The remaining notes are on the crystal's structure and ground state.", "In r²SCAN, a gap as narrow as this crystal's is often half the real one, or less."]}, "run_times": {"this_property": ["Our DFT code, r²SCAN single point (3 atoms, 5×5×5 k-mesh): 4 s on 4 vCPUs (AMD EPYC).", "Our DFT code, HSE06 single point with band energies (3 atoms, 6×6×6 k-mesh, bands at 1 k-point): 7 s on 16 vCPUs (AMD EPYC).", "Our DFT code, r²SCAN single point with band energies (3 atoms, 7×7×7 k-mesh, bands at 4 k-points): 4 s on 4 vCPUs (AMD EPYC).", "Our DFT code, r²SCAN DFPT Γ-point phonons, permittivity and Born charges with their ground state (3 atoms, 6×6×6 k-mesh, 9×9×9 k-mesh for the density and further k-points of its own for the field's response): 16 s on 4 vCPUs (AMD EPYC).", "pydefect, finite-size charge corrections, 7 runs: 2 to 3 s each on 4 vCPUs, summing to 19 s.", "Its runs, timed or not, include those on the perfect crystal, and the semilocal search for the defect's structures."]}}